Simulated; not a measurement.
{"title": "Co-reactant's ligand exchange, on α-cristobalite SiO₂(101) with 4.9 single silanols per nm²: first PCl₃ binds at O–H and loses Cl as HCl; and in this step H₂O replaces the grafted group's Cl with OH, releasing HCl", "sort": "co-reactant's ligand exchange", "process": "Steps of this sort occur in a co-reactant's half-cycle of atomic layer deposition. These molecules and this surface are one of many combinations that were calculated for comparison, and need not be a working process.", "equation": "O–PCl₂* + H₂O → O–PCl(OH)* + HCl", "notation": "A star marks what is bound to the surface. The atoms before a grafted atom count the surface's hydrogens that its ligands have taken, and it may be bonded to more.", "surface": "α-cristobalite SiO₂(101) with 4.9 single silanols per nm², carrying the product of O–H* + PCl₃ → O–PCl₂* + HCl. Its P atom is bonded to one O of the face's own", "molecules": ["PCl₃, phosphorus trichloride", "H₂O, water", "HCl, hydrogen chloride"], "series": [{"series": "on α-cristobalite SiO₂(101) with 4.9 single silanols per nm²: first MCl₃ binds at O–H and loses Cl as HCl; and in this step H₂O replaces the grafted group's Cl with OH, releasing HCl", "what_changes": "the central atom M", "here": "P"}, {"series": "on α-cristobalite SiO₂(101) with 4.9 single silanols per nm²: first PL₃ binds at O–H and loses L as HL; and in this step H₂O replaces the grafted group's L with OH, releasing HL", "what_changes": "the ligand L", "here": "Cl"}, {"series": "on α-cristobalite SiO₂(101) with 4.9 single silanols per nm²: first a precursor of P binds at O–H and loses Cl as HCl; and in this step H₂O replaces the grafted group's Cl with OH, releasing HCl", "what_changes": "the rest of the precursor", "here": "PCl₃"}, {"series": "on α-cristobalite SiO₂(101) with 4.9 single silanols per nm²: first PCl₃ binds at O–H and loses Cl as HCl; and in this step H₂O replaces the grafted group's Cl with OH, releasing HCl, with or without a helper, whose own adsorption counts in energies from the gas", "what_changes": "the helping molecule", "here": "none"}], "method": {"slab": "The slab was cut from the bulk crystal, with two sheets of tetrahedra. Its lowest layers are held at the bulk's places, and their cut bonds are capped with H. Its top was annealed with the learned potential PET-MAD-S 1.6, and r²SCAN+rVV10 then chose among several forms. The cell has r²SCAN+rVV10's own lattice constants. For this record DFT relaxed all but the 40 held atoms of the slab's 114 (Si₃₂PH₁₅O₆₄Cl₂), in a periodic cell of 12.86 by 12.86 Å at 99° (1.63 nm²) that is 25 Å high. Any DFT that went into making the slab beforehand, as for its lattice constants, was done in our DFT code, another plane-wave PAW code.", "dft": "Plane-wave PAW DFT in VASP 6.6.1, with a cutoff of 500 eV, the Γ point alone, Gaussian smearing of 0.01 eV and a dipole correction. Each gas is one molecule in a box, at the same cutoff. The PAW datasets are VASP's Cl_h, H_GW, O_GW_new, P_h and Si, whose projectors are applied in real space on slabs. Structures were converged on r²SCAN+rVV10's own forces, to 0.03 eV/Å unless a doubt says otherwise, by our optimiser, in which a learned potential only chooses the next point. Each energy is then a single point from a fresh start, with its total moment held at a whole number. Where a closed shell on a slab had orbitals that polarise easily, or a narrow gap, a start with opposed moments was tried too, and a triplet if that won, if the gap was narrow or, in r²SCAN+rVV10, if one atom had filled and empty levels close together. A molecule with a small gap was tried at other total moments. Other methods began from r²SCAN+rVV10's moments, and on a slab kept an open shell's total. The lowest state is given, and that search can miss a lower one. The values in HSE06-D3(BJ), rev-vdW-DF2 and RPBE are such single points on r²SCAN+rVV10's structures, and not those methods' own minima or saddles. RPBE has no dispersion term, so can put a state that dispersion binds, as it does a large adsorbed molecule, far too high. Short launches in RPBE start each run, seed its spins, and print the charges of r²SCAN+rVV10's orbitals, which they then hold still. Their energies and forces, of which VASP can warn, aren't used.", "search": "Paths were searched with the potential PET-MAD (PET-MAD-S 1.6, learned from r²SCAN without spin), with D3(BJ) added. From 6 choices of reacting atoms it relaxed 209 poses with the bonds half made, tried to climb from 37 of them to saddles, and drove the bonds from 20 other starts, and found 15 paths, repeats included. The choices were of these sorts: at the grafted P, with the molecule's hydrogen going straight to the Cl; at the grafted P, with the molecule's proton passed on by an OH bonded to one Si. A second learned potential made 181 further searches for saddles and relaxed 200 poses of the adsorbed gas. 7 of the lowest paths were then tried in DFT. The record gives one that runs downhill from the gas if there is one, and otherwise the lowest, preferring those without side reactions. Each saddle has a negative curvature in DFT, and was followed down on both sides. A lower path, or another reaction altogether, may exist. Any barrier between the gas and the path's start wasn't searched for in DFT.", "clusters": "A value “on a cluster” is the slab's in HSE06-D3(BJ), plus the named method's less HSE06-D3(BJ)'s on H7Cl2O3PSi, which is cut from each structure around the reacting atoms, with H on its 4 cut bonds. A gas is its own cluster. Those runs are PySCF's, all-electron and scalar-relativistic (X2C), with density fitting and no counterpoise correction. The functionals are in x2c-TZVPPall with added diffuse functions, and the VV10 and rVV10 terms are evaluated on densities that were converged without them. CCSD(T) is on restricted Hartree–Fock orbitals in x2c-TZVPPall, with a frozen core, and without the empty natural orbitals that MP2 and HSE06 hardly fill. MP2 adds those orbitals and the step to x2c-QZVPPall with diffuse functions, without extrapolating. Whatever the cluster leaves out, such as most of a molecule's binding by dispersion, stays the hybrid's. As a test of the cut, the change from r²SCAN+rVV10 to HSE06-D3(BJ) in the barrier differs by 0.03 eV between cluster and slab, or 3% of that value. In six other cases, ωB97M-V's values on a cluster lay a mean 0.07 eV (6%) from its values on the whole slab in our DFT code, mostly binding more, and 0.19 eV (25%) for one adsorption.", "zero_point_terms": "They are harmonic, from the vibrations of 10 atoms at and around the reacting bonds, with all the others held. Each is for r²SCAN+rVV10's own states, and needn't suit a method whose value is between others. DFT's are from central differences of 0.03 Å, which soften the turning of an X–H, so that a free H₂'s or HF's reads up to about 200i cm⁻¹. "}, "known_errors": ["This sort of step missed our check against measurements. Against 4 measured apparent activation energies, of silanes with silica's OH and of water with Al–CH₃, with zero-point terms added, r²SCAN+rVV10 was off by 0.27 eV on average (31% of their mean size), and too low in 2. On the same structures the error was 0.26 eV (30%) in HSE06-D3(BJ), 0.28 eV (33%) in rev-vdW-DF2, 0.48 eV (56%) in RPBE. Of 5 differences over 0.3 eV between those cases, r²SCAN+rVV10 had the right sign in 3, and was off by 0.45 eV (55%) on average. One reference was measured in supercritical CO₂, and one is our slope through two measured rates. No barrier of a metal precursor, or on a nitride, was checked. As a rough test of energies, one molecule's ligand exchanges in r²SCAN+rVV10 released this share of a whole cycle's measured heat, which includes the film's condensation: 72% for Al₂O₃. These checks, and any counts of repeated searches, are from calculations in our DFT code, another code. On our DFT code's structures for 81 cases, VASP's barriers and energies differed from that code's by a mean 0.016 eV in r²SCAN+rVV10 (1.4% of their mean size), by 0.009 eV or less in HSE06-D3(BJ) and RPBE (under 1%), and by 0.031 eV in rev-vdW-DF2 (3%). In the 38 quickest of 64 cases that were repeated whole, r²SCAN+rVV10's values differed by a median 0.013 eV (1%). But three of those searches ended with another path or site, and had values up to fourfold, or 1.5 eV, apart.", "In 97 random steps of this kind, searched with one potential, a second search with twice the tries found a path more than 0.1 eV lower, or one with no barrier, in 16, where barriers averaged 0.9 eV. Three slower ones hadn't ended, and neither search can find a mechanism that wasn't among its routes.", "In our DFT code, a finer k-mesh moved barriers and reaction energies by under 0.01 eV on average (under 1%), and by 0.17 eV at most.", "Energies are electronic ones, extrapolated to no smearing, with no zero-point, thermal or entropy terms and no spin–orbit coupling. They hold for this slab and coverage, and the slab's size wasn't varied for this case."], "reacting_bonds": {"site_and_mechanism": "at the grafted P, with the molecule's proton passed on by an OH bonded to one Si", "bonds_to_form": ["P112–O115", "H116–O106", "H109–Cl113"], "bonds_to_break": ["O115–H116", "O106–H109", "P112–Cl113"]}, "outcome": "One saddle was found on the path.", "values": [{"quantity": "barrier", "definition": "The energy of the saddle less that of the adsorbed complex. The path itself starts 0.19 eV above the latter, and no barrier between those two was calculated.", "eV": {"r²SCAN+rVV10": 1.22, "CCSD(T) on a cluster": 1.54, "HSE06-D3(BJ)": 1.36, "rev-vdW-DF2": 1.14, "RPBE": 1.28, "ωB97M-V on a cluster": 1.39}, "agreement": "The slab's 3 methods with dispersion span 0.22 eV, or 18% of r²SCAN+rVV10's value.", "zero_point_term_to_add_eV": {"r²SCAN+rVV10": -0.01}}, {"quantity": "saddle's energy from the gas", "definition": "The energy of the saddle less that of the reactants apart. It's negative where the saddle lies below the gas's level.", "eV": {"r²SCAN+rVV10": 0.48, "CCSD(T) on a cluster": 0.82, "HSE06-D3(BJ)": 0.64, "rev-vdW-DF2": 0.42, "RPBE": 0.88, "ωB97M-V on a cluster": 0.68}, "agreement": "The slab's 3 methods with dispersion agree on the sign, and span 0.22 eV, or 46% of r²SCAN+rVV10's value. RPBE, without dispersion, has the same sign as r²SCAN+rVV10.", "zero_point_term_to_add_eV": {"r²SCAN+rVV10": 0.1}}, {"quantity": "reverse barrier", "definition": "The energy of the saddle less that of the path's end.", "eV": {"r²SCAN+rVV10": 1.09, "CCSD(T) on a cluster": 1.39, "HSE06-D3(BJ)": 1.19, "rev-vdW-DF2": 0.92, "RPBE": 1.05, "ωB97M-V on a cluster": 1.26}, "agreement": "The slab's 3 methods with dispersion span 0.27 eV, or 25% of r²SCAN+rVV10's value.", "zero_point_term_to_add_eV": {"r²SCAN+rVV10": 0.07}}, {"quantity": "adsorption energy", "definition": "The energy of the adsorbed complex less that of the reactants apart. It's negative where the gas binds, before it reacts. Only places near the reacting sites were searched.", "eV": {"r²SCAN+rVV10": -0.74, "CCSD(T) on a cluster": -0.72, "HSE06-D3(BJ)": -0.71, "rev-vdW-DF2": -0.71, "RPBE": -0.4, "ωB97M-V on a cluster": -0.71}, "agreement": "The slab's 3 methods with dispersion agree on the sign, and span 0.03 eV, or 4% of r²SCAN+rVV10's value. RPBE, without dispersion, has the same sign as r²SCAN+rVV10.", "zero_point_term_to_add_eV": {"r²SCAN+rVV10": 0.11}}, {"quantity": "reaction energy", "definition": "The energy of the products apart less that of the reactants apart. It's negative where the step releases energy. The surface after was relaxed from this path's end, and may not be in its lowest form.", "eV": {"r²SCAN+rVV10": -0.03, "CCSD(T) on a cluster": -0.08, "HSE06-D3(BJ)": 0.01, "rev-vdW-DF2": 0.04, "RPBE": 0.02, "ωB97M-V on a cluster": -0.07}, "agreement": "The slab's 3 methods with dispersion lie on both sides of zero, and span 0.07 eV.", "zero_point_term_to_add_eV": {"r²SCAN+rVV10": -0.03}}, {"quantity": "reaction energy to the lowest product found", "definition": "The same equation's energy, to the lowest product of a separate search over sites and conformers, which a learned potential proposed and DFT relaxed. No path to that product was calculated. This case's series take this value. Its route or site, before it relaxed: at the grafted P, with the molecule's proton passed on by an OH bonded to one Si. In it O106 is bonded to H116 and Si82; P112 is bonded to O115, O98 and Cl113; O115 is bonded to H117 and P112; H116 is bonded to O106.", "eV": {"r²SCAN+rVV10": -0.43, "HSE06-D3(BJ)": -0.38, "rev-vdW-DF2": -0.35, "RPBE": -0.29}, "agreement": "The slab's 3 methods with dispersion agree on the sign, and span 0.08 eV, or 19% of r²SCAN+rVV10's value. RPBE, without dispersion, has the same sign as r²SCAN+rVV10."}, {"quantity": "reaction energy before anything leaves", "definition": "The energy of the path's end less that of the reactants apart.", "eV": {"r²SCAN+rVV10": -0.61, "CCSD(T) on a cluster": -0.57, "HSE06-D3(BJ)": -0.55, "rev-vdW-DF2": -0.49, "RPBE": -0.17, "ωB97M-V on a cluster": -0.58}, "agreement": "The slab's 3 methods with dispersion agree on the sign, and span 0.12 eV, or 20% of r²SCAN+rVV10's value. RPBE, without dispersion, has the same sign as r²SCAN+rVV10.", "zero_point_term_to_add_eV": {"r²SCAN+rVV10": 0.03}}, {"quantity": "desorption energy of what leaves", "definition": "The energy of the products apart less that of the path's end. It includes the surface's relaxation afterwards, and no barrier to it was searched for.", "eV": {"r²SCAN+rVV10": 0.58, "CCSD(T) on a cluster": 0.48, "HSE06-D3(BJ)": 0.56, "rev-vdW-DF2": 0.54, "RPBE": 0.19, "ωB97M-V on a cluster": 0.51}, "agreement": "The slab's 3 methods with dispersion agree on the sign, and span 0.04 eV, or 7% of r²SCAN+rVV10's value. RPBE, without dispersion, has the same sign as r²SCAN+rVV10.", "zero_point_term_to_add_eV": {"r²SCAN+rVV10": -0.06}}], "rate_constants": {"about": "log₁₀ of rates in s⁻¹ over one saddle at one site, by harmonic transition-state theory. Each takes its method's energies, and r²SCAN+rVV10's quantum vibrations of the atoms that the zero-point terms cover, with those under 50 cm⁻¹ raised to that. The spread is that of the methods with dispersion. It isn't the whole error, since tunnelling, other paths, anharmonic motion and the other atoms' entropy are left out. None is given where a barrier is too low for the theory, or from a molecule that the method binds by under 3kT. They haven't been checked against measurements, and aren't rates of growth or etching.", "tables": [{"of": "From the gas over the saddle. It's for a free site and an ideal gas at 1 Torr, and holds while adsorbed molecules mostly desorb again. None is given where they would mostly fill the site.", "rates": [{"celsius": 100, "log10_per_second": {"r²SCAN+rVV10": -5.5, "CCSD(T) on a cluster": -10.2, "HSE06-D3(BJ)": -7.8, "rev-vdW-DF2": -4.8, "RPBE": -11.0, "ωB97M-V on a cluster": -8.3}, "spread_in_decades": 5.4}, {"celsius": 200, "log10_per_second": {"r²SCAN+rVV10": -4.0, "CCSD(T) on a cluster": -7.6, "HSE06-D3(BJ)": -5.8, "rev-vdW-DF2": -3.4, "RPBE": -8.3, "ωB97M-V on a cluster": -6.1}, "spread_in_decades": 4.2}, {"celsius": 300, "log10_per_second": {"r²SCAN+rVV10": -2.9, "CCSD(T) on a cluster": -6.0, "HSE06-D3(BJ)": -4.4, "rev-vdW-DF2": -2.5, "RPBE": -6.5, "ωB97M-V on a cluster": -4.7}, "spread_in_decades": 3.5}, {"celsius": 400, "log10_per_second": {"r²SCAN+rVV10": -2.2, "CCSD(T) on a cluster": -4.8, "HSE06-D3(BJ)": -3.5, "rev-vdW-DF2": -1.8, "RPBE": -5.2, "ωB97M-V on a cluster": -3.7}, "spread_in_decades": 3.0}]}, {"of": "From the adsorbed complex over the saddle. The molecule can desorb instead, so this doesn't rank gases by how readily they react.", "rates": [{"celsius": 100, "log10_per_second": {"r²SCAN+rVV10": -3.9, "CCSD(T) on a cluster": -8.2, "HSE06-D3(BJ)": -5.7, "rev-vdW-DF2": -2.8, "RPBE": -4.7, "ωB97M-V on a cluster": -6.2}, "spread_in_decades": 5.4}, {"celsius": 200, "log10_per_second": {"r²SCAN+rVV10": -0.4, "CCSD(T) on a cluster": -3.8, "HSE06-D3(BJ)": -1.9, "rev-vdW-DF2": 0.5, "RPBE": -1.1, "ωB97M-V on a cluster": -2.3}, "spread_in_decades": 4.3}, {"celsius": 300, "log10_per_second": {"r²SCAN+rVV10": 1.8, "CCSD(T) on a cluster": -1.0, "HSE06-D3(BJ)": 0.6, "rev-vdW-DF2": 2.5, "RPBE": 1.3, "ωB97M-V on a cluster": 0.3}, "spread_in_decades": 3.5}, {"celsius": 400, "log10_per_second": {"r²SCAN+rVV10": 3.4, "CCSD(T) on a cluster": 1.0, "HSE06-D3(BJ)": 2.4, "rev-vdW-DF2": 4.0, "RPBE": 2.9, "ωB97M-V on a cluster": 2.1}, "spread_in_decades": 3.0}]}, {"of": "Backwards from the path's end over the saddle. The molecule can desorb instead, so this doesn't rank gases by how readily they react.", "rates": [{"celsius": 100, "log10_per_second": {"r²SCAN+rVV10": -3.5, "CCSD(T) on a cluster": -7.5, "HSE06-D3(BJ)": -4.9, "rev-vdW-DF2": -1.2, "RPBE": -2.9, "ωB97M-V on a cluster": -5.8}, "spread_in_decades": 6.3}, {"celsius": 200, "log10_per_second": {"r²SCAN+rVV10": -0.2, "CCSD(T) on a cluster": -3.3, "HSE06-D3(BJ)": -1.3, "rev-vdW-DF2": 1.7, "RPBE": 0.3, "ωB97M-V on a cluster": -1.9}, "spread_in_decades": 5.0}, {"celsius": 300, "log10_per_second": {"r²SCAN+rVV10": 2.0, "CCSD(T) on a cluster": -0.6, "HSE06-D3(BJ)": 1.1, "rev-vdW-DF2": 3.6, "RPBE": null, "ωB97M-V on a cluster": 0.5}, "spread_in_decades": 4.2}, {"celsius": 400, "log10_per_second": {"r²SCAN+rVV10": 3.6, "CCSD(T) on a cluster": 1.3, "HSE06-D3(BJ)": 2.8, "rev-vdW-DF2": 4.9, "RPBE": null, "ωB97M-V on a cluster": 2.3}, "spread_in_decades": 3.6}]}]}, "notes": ["HSE06-D3(BJ)'s exact exchange is on VASP's coarser grid (PRECFOCK = Fast). "], "states": {"about": "All of these are r²SCAN+rVV10's, unless a key names another method. An atom's number is its place in the cell, and a bonded neighbour is any atom within about 1.3 times the sum of the covalent radii, which at a saddle can be a mere contact. Energies count from the surface before the step, with any arriving gas far away. An imaginary wavenumber is from DFT's curvature along a direction that the optimiser's model gave, so its size is roughly a lower limit. Stiff vibrations are the harmonic ones above 1300 cm⁻¹, of the atoms around the reacting bonds alone. A slab's gap and edges are those of the whole thin slab at its k-points, surface states and underside included, so they aren't the material's own. Where a molecule has no bound empty level, its LUMO is a state of its box. The dipole is the whole cell's, and is positive where its positive end is on top. Bader's charges are from VASP's smooth valence density, in basins that critic2 found, and in tests lay up to 0.23 e from those of our DFT code (about 6% of Si's, and 10% of H's). ", "in_order": [{"state": "the surface before the step", "is": "a minimum", "lengths_Å": {"H109–Cl113": 2.41, "O106–H109": 0.96, "P112–Cl113": 2.12}, "stiff_vibrations_per_cm": [3730], "bonded_neighbours_Å": {"O106": "H109 0.96, Si82 1.62", "H109": "O106 0.96", "P112": "O98 1.59, Cl114 2.06, Cl113 2.12", "Cl113": "P112 2.12"}, "bader_charges_e": {"O106": -1.47, "H109": 0.66, "P112": 1.86, "Cl113": -0.54}, "gap_eV": {"r²SCAN+rVV10": 5.05, "HSE06-D3(BJ)": 5.95}, "band_edges_from_the_vacuum_eV": {"r²SCAN+rVV10": {"highest_filled": -7.61, "lowest_empty": -2.56}, "HSE06-D3(BJ)": {"highest_filled": -8.17, "lowest_empty": -2.21}}, "dipole_e_Å": -0.06}, {"state": "the arriving gas", "is": "a molecule of H₂O", "lengths_Å": {"O115–H116": 0.96}, "stiff_vibrations_per_cm": [1629, 3778, 3882], "bonded_neighbours_Å": {"O115": "H116 0.96, H117 0.96", "H116": "O115 0.96"}, "bader_charges_e": {"O115": -1.25, "H116": 0.62}, "homo_lumo_gap_eV": {"r²SCAN+rVV10": 7.19, "HSE06-D3(BJ)": 7.95}}, {"state": "the adsorbed complex", "is": "a minimum off the path, the lowest that was found with the gas whole, which may lie at another site", "energy_eV": -0.74, "lengths_Å": {"O115–H116": 0.96, "O115–H101": 1.76, "H117–O107": 1.78}, "stiff_vibrations_per_cm": [1647, 3426, 3715, 3831], "bonded_neighbours_Å": {"H101": "O97 0.98", "O107": "H110 0.97, Si83 1.64", "O115": "H116 0.96, H117 0.98", "H116": "O115 0.96", "H117": "O115 0.98"}, "bader_charges_e": {"H101": 0.69, "O107": -1.48, "O115": -1.32, "H116": 0.66, "H117": 0.68, "sum over the atoms from the gas": 0.03}, "gap_eV": {"r²SCAN+rVV10": 5.17, "HSE06-D3(BJ)": 6.08}, "dipole_e_Å": 0.07}, {"state": "the path's start", "is": "a minimum", "energy_eV": -0.55, "lengths_Å": {"P112–O115": 4.27, "H116–O106": 1.79, "H109–Cl113": 2.47, "O115–H116": 0.98, "O106–H109": 0.97, "P112–Cl113": 2.13}}, {"state": "the saddle", "is": "a saddle", "energy_eV": 0.48, "lengths_Å": {"P112–O115": 2.6, "H116–O106": 1.69, "H109–Cl113": 2.19, "O115–H116": 0.99, "O106–H109": 0.98, "P112–Cl113": 2.49}, "angles_deg": {"H116–O115–P112": 103, "Cl113–P112–O115": 75, "O115–H116–O106": 178, "H109–O106–H116": 91, "O106–H109–Cl113": 144, "P112–Cl113–H109": 104}, "stiff_vibrations_per_cm": [1642, 3243, 3482, 3784], "bonded_neighbours_Å": {"O106": "H109 0.98, Si82 1.63", "H109": "O106 0.98", "P112": "O98 1.56, Cl114 2.09, Cl113 2.49", "Cl113": "P112 2.49", "O115": "H117 0.97, H116 0.99", "H116": "O115 0.99"}, "bader_charges_e": {"O106": -1.47, "H109": 0.66, "P112": 1.79, "Cl113": -0.59, "O115": -1.3, "H116": 0.7}, "gap_eV": {"r²SCAN+rVV10": 2.56, "HSE06-D3(BJ)": 3.4}, "dipole_e_Å": -0.06}, {"state": "the path's end", "is": "a minimum", "energy_eV": -0.61, "lengths_Å": {"P112–O115": 1.64, "H116–O106": 0.97, "H109–Cl113": 1.34, "O115–H116": 2.02, "O106–H109": 1.64, "P112–Cl113": 3.9}, "stiff_vibrations_per_cm": [2174, 3632, 3649], "bonded_neighbours_Å": {"O106": "H116 0.97, Si82 1.64", "H109": "Cl113 1.34", "P112": "O98 1.61, O115 1.64, Cl114 2.07", "Cl113": "H109 1.34", "O115": "H117 0.97, P112 1.64", "H116": "O106 0.97"}, "bader_charges_e": {"O106": -1.48, "H109": 0.43, "P112": 2.06, "Cl113": -0.45, "O115": -1.4, "H116": 0.7}, "gap_eV": {"r²SCAN+rVV10": 5.54, "HSE06-D3(BJ)": 6.31}, "dipole_e_Å": 0.0}, {"state": "the surface after the step", "is": "a minimum", "lengths_Å": {"P112–O115": 1.66, "H116–O106": 0.97, "O115–H116": 2.01}, "stiff_vibrations_per_cm": [3718, 3758], "bonded_neighbours_Å": {"O106": "H116 0.97, Si82 1.62", "P112": "O98 1.59, O115 1.66, Cl114 2.08", "O115": "H117 0.97, P112 1.66", "H116": "O106 0.97"}, "bader_charges_e": {"O106": -1.5, "P112": 2.06, "O115": -1.39, "H116": 0.7}, "gap_eV": {"r²SCAN+rVV10": 5.57, "HSE06-D3(BJ)": 6.21}, "band_edges_from_the_vacuum_eV": {"r²SCAN+rVV10": {"highest_filled": -6.86, "lowest_empty": -1.29}, "HSE06-D3(BJ)": {"highest_filled": -7.45, "lowest_empty": -1.24}}, "dipole_e_Å": 0.34}, {"state": "the leaving gas", "is": "a molecule of HCl", "lengths_Å": {"H109–Cl113": 1.28}, "stiff_vibrations_per_cm": [2973], "bonded_neighbours_Å": {"H109": "Cl113 1.28", "Cl113": "H109 1.28"}, "bader_charges_e": {"H109": 0.29, "Cl113": -0.29}, "homo_lumo_gap_eV": {"r²SCAN+rVV10": 7.8, "HSE06-D3(BJ)": 8.31}}]}, "structures": {"about": "Positions in Å of the reacting groups and the atoms that hold them, with the vacuum along +z. The slab is periodic in its plane, so two bonded atoms may be printed a cell apart. The minima and saddles are r²SCAN+rVV10's.", "the path's start": "Si82 3.42 2.73 12.78; O98 3.45 -1.49 13.84; O106 3.23 2.08 14.27; H109 3.95 1.52 14.59; P112 3.93 -2.11 15.23; Cl113 4.57 -0.30 16.14; Cl114 2.12 -2.34 16.18; O115 1.09 1.05 15.67; H116 1.89 1.46 15.28; H117 1.01 1.41 16.56", "the saddle": "Si82 3.44 2.78 12.79; O98 3.42 -1.53 13.86; O106 3.24 2.15 14.28; H109 4.02 1.75 14.72; P112 3.20 -1.79 15.38; Cl113 4.68 0.10 16.00; Cl114 1.28 -2.61 15.37; O115 1.67 0.31 15.41; H116 2.23 1.00 15.00; H117 1.67 0.52 16.35", "the path's end": "Si82 3.46 2.72 12.78; O98 3.33 -1.38 13.75; O106 3.40 2.10 14.29; H109 4.75 1.73 15.14; P112 3.24 -1.70 15.33; Cl113 5.67 1.28 16.01; Cl114 1.36 -2.57 15.40; O115 2.80 -0.20 15.81; H116 2.83 1.34 14.49; H117 3.49 0.16 16.40"}, "run_times": ["search for the lowest product with the learned potential PET-MAD and D3(BJ), 2 runs (116 to 117 atoms): 509 to 543 s each on 16 vCPUs (AMD EPYC, Intel Xeon).", "first guesses at the step's saddles with the learned potential PET-MAD and D3(BJ), 2 runs (116 to 117 atoms): 309 to 459 s each on 16 vCPUs (AMD EPYC, Intel Xeon).", "relaxations with a learned potential, and not DFT, 3 runs (114 to 117 atoms): 47 to 52 s each on one shared H100.", "checks of the proposed structures with the learned potential PET-MAD and D3(BJ), 3 runs (116 to 117 atoms): 59 to 212 s each on 8 vCPUs (AMD EPYC, Intel Xeon).", "search for the step's paths with the learned potential PET-MAD and D3(BJ) (117 atoms): 5,083 s on 16 vCPUs (Intel Xeon).", "searches for saddles and their ends with a learned potential, and not DFT, 3 runs (117 atoms): 44 to 124 s each on one shared H100.", "single points of a molecule or a capped cluster in HSE06-D3(BJ), ωB97M-V, r²SCAN+rVV10, in a triple-zeta basis, in PySCF, 7 runs (2 to 14 atoms): 8 to 112 s each on 8 vCPUs (AMD EPYC).", "CCSD(T) of a molecule or a capped cluster in a triple-zeta basis, with MP2 in a quadruple-zeta one, in PySCF, 4 runs (2 to 12 atoms): 6 to 160 s each on 8 vCPUs (AMD EPYC).", "CCSD(T) of a molecule or a capped cluster in a triple-zeta basis, with MP2 in a quadruple-zeta one, in PySCF, 3 runs (14 atoms): 209 to 234 s each on 16 vCPUs (AMD EPYC)."]}